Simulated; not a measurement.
{"material": "amorphous Si₃₃Te₆₇", "nominal_atomic_percent": {"Si": 33.0, "Te": 67.0}, "how_its_cells_were_made": "A learned potential (a NEP) cooled 6 melts of about 100 atoms (starting temperature 1200 K) at 0.7 K/ps, under 0.3 GPa, and another, PET-MAD, annealed them. VASP, in r²SCAN+rVV10 without spin, then relaxed each glass's atoms and volume at 0 K. The melts were cooled under a load, which was chosen to bring six trial glasses near their measured densities. So fast a quench leaves more disorder than a real glass has, and the composition may really crystallise or unmix.", "cell": "Number 4 of 6. One cell's values scatter about the glass's.", "atoms_in_the_cell": {"Si": 33, "Te": 67}, "structure": {"method": "A learned potential's quench, last relaxed in r²SCAN+rVV10 by our DFT code.", "cubic_cell_side_angstrom": 15.244, "positions_angstrom": {"Si": [[4.15, 9.29, 8.01], [8.7, 4.19, 10.85], [14.79, 2.03, 11.39], [1.84, 1.03, 1.63], [10.16, 5.96, 8.52], [3.3, 1.86, 4.8], [0.21, 1.48, 15.21], [1.48, 13.84, 4.45], [12.24, 3.44, 6.76], [9.13, 8.17, 2.06], [4.01, 1.85, 1.2], [4.28, 12.06, 10.61], [8.91, 4.42, 14.55], [10.96, 12.75, 13.49], [7.57, 14.08, 3.9], [9.85, 1.73, 4.64], [2.83, 8.19, 13.86], [10.23, 12.54, 6.01], [5.97, 8.33, 0.85], [7.23, 6.76, 2.1], [14.42, 12.82, 6.47], [9.57, 11.81, 11.86], [1.71, 4.98, 12.21], [1.92, 7.3, 7.06], [12.33, 7.51, 3.27], [10.67, 7.59, 0.42], [1.77, 4.81, 14.58], [13.46, 5.53, 6.76], [4.48, 8.43, 4.38], [12.8, 10.36, 11.7], [12.28, 9.3, 15.23], [11.86, 1.17, 14.01], [9.99, 3.85, 7.48]], "Te": [[9.85, 13.35, 9.89], [5.25, 2.41, 3.34], [4.29, 6.76, 7.77], [5.12, 1.91, 8.29], [1.14, 2.44, 3.61], [13.69, 9.3, 2.12], [6.29, 6.62, 4.44], [9.0, 0.54, 2.6], [8.94, 11.59, 7.95], [2.1, 7.56, 4.54], [7.73, 4.3, 1.54], [5.18, 0.6, 14.63], [3.46, 3.85, 10.85], [6.84, 5.8, 10.32], [7.27, 11.47, 12.83], [9.79, 14.97, 13.94], [5.96, 13.61, 11.68], [2.66, 10.67, 14.3], [4.1, 4.04, 15.18], [1.69, 13.76, 1.94], [3.33, 3.35, 6.83], [1.07, 11.53, 5.32], [3.53, 14.75, 5.7], [12.49, 11.69, 5.28], [9.09, 2.26, 9.26], [10.41, 9.49, 11.62], [12.14, 2.7, 4.31], [8.41, 3.63, 5.52], [10.93, 5.36, 10.84], [0.34, 1.32, 9.03], [13.42, 10.31, 9.24], [9.87, 15.14, 6.58], [13.24, 12.75, 12.43], [4.1, 9.48, 2.1], [6.17, 13.37, 0.35], [11.95, 7.4, 7.55], [14.53, 4.51, 11.61], [5.28, 7.51, 13.82], [14.9, 3.87, 0.34], [2.1, 11.67, 11.79], [13.93, 8.78, 13.34], [11.33, 3.65, 14.29], [5.29, 13.61, 2.94], [0.45, 5.39, 7.96], [11.85, 5.72, 1.59], [7.52, 3.17, 12.85], [14.17, 6.23, 4.47], [13.36, 0.18, 0.56], [5.09, 10.37, 5.91], [8.14, 7.43, 8.46], [5.56, 9.96, 10.0], [2.01, 7.44, 11.58], [7.86, 10.06, 0.9], [11.28, 11.61, 0.46], [1.64, 9.49, 8.33], [3.23, 13.3, 8.76], [12.45, 1.1, 11.54], [12.88, 1.43, 8.17], [7.09, 14.89, 6.23], [1.42, 7.07, 0.37], [3.39, 0.82, 10.17], [14.79, 15.12, 5.45], [1.21, 0.92, 12.96], [9.09, 6.84, 13.83], [8.84, 11.88, 4.01], [14.28, 12.95, 8.98], [10.17, 8.3, 4.38]]}}, "density": {"method": "The volume that VASP's r²SCAN+rVV10 gave after the learned potential's quench.", "known_error": "It was about 4% under the measured density in 32 chalcogenide glasses and films.", "g_per_cm3": 4.44}, "thermal_conductivity": {"method": "Calculated by the harmonic theory of Allen and Feldman, in r²SCAN+rVV10 without spin, by our plane-wave PAW DFT code. That relaxed the cell's atoms again at its volume, to 0.003 eV/Å, and found its force constants by perturbation theory, at 300 eV and Γ. They were interpolated to 4×4×4 wavevectors, with the long-ranged forces of the Born charges. A mode's diffusivity sums its couplings to the others by the heat flux, and we gave that sum's delta function a Gaussian's standard deviation of 0.34 meV, which is four spacings of the lower half of the modes. The modes have Bose–Einstein statistics, and the structure is frozen at every temperature. Anharmonicity, the long free paths of sound waves, any electrons' heat and a film's interfaces are left out.", "known_error": "It usually reads low, and it failed its check on changes. For about 35 chalcogenide glasses and films at room temperature, it gave a median of about 0.75 of the measured value, and 0.6 to 1.15 for eight in ten. Most bulk selenides read about 0.7, as did Ge₂Sb₂Te₅, the best-measured film, while one laboratory's films and two Te-rich glasses mostly read high. It followed the changes among bulk Ge–Ga–Se glasses, but among like tellurides it did worse than assuming none. Other temperatures are unchecked, and many such glasses soften or crystallise below 600 K.", "at_300_k_w_per_m_k": 0.125, "along_x_y_and_z_at_300_k_w_per_m_k": [0.121, 0.108, 0.146], "by_temperature_w_per_m_k": {"100 K": 0.11, "150 K": 0.117, "200 K": 0.121, "250 K": 0.123, "300 K": 0.125, "400 K": 0.126, "500 K": 0.127, "600 K": 0.128}}, "dielectric_response": {"method": "Perturbation theory in r²SCAN+rVV10 by our DFT code, on one shifted k-point, with the ions' part from the harmonic modes at Γ. One soft mode can dominate that part in a cell.", "known_error": "These weren't checked against measurements, and defect levels in a quenched cell's gap can inflate them. In 99 chalcogenide cells the electronic constant was a median 6% above that of a method in VASP, and the static one 9%.", "electronic_dielectric_constant": 8.95, "static_dielectric_constant": 13.3, "mean_born_charges_e": {"Si": 1.69, "Te": -0.83}}, "run_times": ["r²SCAN+rVV10 relaxation, perturbation theory with a field and Allen–Feldman sums in our DFT code (100 atoms): 2,663 s on 16 vCPUs (AMD EPYC)."]}